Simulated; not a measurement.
{"formula": "FrHBrCl", "space_group": "Pm", "property": "band gap", "method": {"name": "HSE06, without phonons or spin–orbit coupling, but for the values that name the coupling", "program": "dft"}, "notes": ["The change that spin–orbit coupling makes to the gap is from HSE06 made self-consistent with it.", "Coordinates of k are in the reciprocal axes of the conventional cell.", "The remaining notes are on the crystal's structure and ground state.", "Nearly all the compounds of Fr from which the hull is built are copies of like elements' compounds, so a missing competing phase is likelier than usual."], "values": {"band_gap_eV": 5.5, "gap_type": "indirect, but nearly direct", "valence_top_at": "zone-boundary point k = (0.5, 0.5, −0.5)", "conduction_bottom_at": "Γ", "least_direct_gap_eV": 5.51, "least_direct_gap_at": "Γ", "band_gap_with_spin_orbit_eV": 5.32, "gap_type_with_spin_orbit": "direct, or nearly so", "least_direct_gap_with_spin_orbit_eV": 5.32}, "structure": {"cell": {"a": 5.609, "b": 4.811, "c": 5.618, "beta": 102.45}, "sites": [["Fr", "1a", 0, 0, 0], ["H", "1b", 0.2409, 0.5, 0.6788], ["Br", "1b", 0.4973, 0.5, 0.9606], ["Cl", "1b", 0.0226, 0.5, 0.496]], "relaxed_in": "r²SCAN+rVV10", "starting_structure": "a guess, made by putting other elements into another crystal's structure, with its cell estimated from like compounds, by learned potentials and a fit to DFT's volumes"}, "ground_state": {"method": "r²SCAN+rVV10", "program": "dft", "energy_above_hull_meV_per_atom": 28, "band_gap_eV": 4.87, "band_gap_with_spin_orbit_eV": 4.67, "magnetic_order": "none"}, "notes_on_the_results": {"on_the_method": {"known_error": "In our tests on ten ionic halides to which it gave 4 to 6 eV, HSE06 was 1.1 to 2.6 eV narrower than the measured band gap."}}, "run_times": {"this_property": ["HSE06 single point with band energies, 2 runs (4 atoms): 7 s (24 k-points, bands at 1 k-point) and 13 s (36 k-points, bands at 7 k-points) on 16 vCPUs (Intel Xeon).", "HSE06+SOC single point with band energies (4 atoms, 24 k-points, bands at 1 k-point): 2.2 min on 16 vCPUs (Intel Xeon).", "Together these used 40 vCPU-minutes."]}}